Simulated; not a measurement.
{"series": "Exchange of X in LiX with H2O, in the gas", "what_changes": "the ligand X", "about": "These values are gathered from the members' own records, and the series may have further members that aren't given here. A pair of members is compared in the methods that have both. The methods disagree on it if two put it in opposite orders, each by more than any stated margin, and it's otherwise too close to tell if one is within that margin. Signs are counted likewise. A percentage is null where the mean size is within the margin. Agreement between methods doesn't show that they're right.", "quantities": [{"quantity": "the reaction's enthalpy at 298 K, in kJ/mol", "methods_and_checks": ["Single points, in Gaussian bases, on PBE0-D3(BJ) structures, with shared vibrational and spin–orbit terms. CCSD(T) is in a triple-zeta basis, with MP2's correction to quadruple zeta. A member may never have been made. The check that follows covers only the members that are marked as within it. On 30 measured exchange enthalpies (nearly all the mean, per ligand, of replacing all of a centre's halides, methyls or hydrides with HF or water), ωB97M-V is off by a mean of 5 kJ/mol (11%), and passes the marks that were set beforehand."], "members": [{"member": "LiCp (X = Cp)", "ωB97M-V": 83.5, "PBE0-D3(BJ)": 93.1, "r²SCAN-D4": 86.8, "ωB97M(2)": 84.5, "CCSD(T)": 79.0}, {"member": "Li(acac) (X = acac, acetylacetonato)", "ωB97M-V": 145.1, "PBE0-D3(BJ)": 146.5, "r²SCAN-D4": 144.2, "ωB97M(2)": 144.5, "CCSD(T)": 145.6}, {"member": "Li(hfac) (X = hfac, hexafluoroacetylacetonato)", "ωB97M-V": 180.1, "PBE0-D3(BJ)": 182.8, "r²SCAN-D4": 183.0, "ωB97M(2)": 179.0, "CCSD(T)": 179.5}, {"member": "Li(Me-amd) (X = Me-amd, N,N'-dimethylacetamidinato)", "ωB97M-V": 33.7, "PBE0-D3(BJ)": 40.3, "r²SCAN-D4": 38.6, "ωB97M(2)": 35.0, "CCSD(T)": 38.7}, {"member": "Li(iPr-amd) (X = iPr-amd, N,N'-diisopropylacetamidinato)", "ωB97M-V": 33.5, "PBE0-D3(BJ)": 39.6, "r²SCAN-D4": 37.4, "ωB97M(2)": 35.4, "CCSD(T)": 39.6}, {"member": "Li(dmap) (X = dmap, 1-dimethylamino-2-propoxo)", "ωB97M-V": 42.1, "PBE0-D3(BJ)": 47.6, "r²SCAN-D4": 45.3, "ωB97M(2)": 44.1, "CCSD(T)": 47.5}], "agreement": {"margin": 4.0, "all methods": {"on_each_member's_sign": {"agree": 6, "disagree": 0}, "on_each_pair's_order": {"agree": 14, "disagree": 0, "too_close_to_tell": 1}}, "PBE0-D3(BJ) against ωB97M-V": {"on_each_member's_sign": {"agree": 6, "disagree": 0}, "on_each_pair's_order": {"agree": 14, "disagree": 0, "too_close_to_tell": 1}, "mean_difference": 5.32, "mean_absolute_difference_as_percent_of_the_mean_size": 6.2, "mean_absolute_difference_in_changes_between_members_as_percent_of_their_mean_size": 4.8}, "r²SCAN-D4 against ωB97M-V": {"on_each_member's_sign": {"agree": 6, "disagree": 0}, "on_each_pair's_order": {"agree": 14, "disagree": 0, "too_close_to_tell": 1}, "mean_difference": 2.88, "mean_absolute_difference_as_percent_of_the_mean_size": 3.7, "mean_absolute_difference_in_changes_between_members_as_percent_of_their_mean_size": 2.9}, "ωB97M(2) against ωB97M-V": {"on_each_member's_sign": {"agree": 6, "disagree": 0}, "on_each_pair's_order": {"agree": 14, "disagree": 0, "too_close_to_tell": 1}, "mean_difference": 0.75, "mean_absolute_difference_as_percent_of_the_mean_size": 1.5, "mean_absolute_difference_in_changes_between_members_as_percent_of_their_mean_size": 2.1}, "CCSD(T) against ωB97M-V": {"on_each_member's_sign": {"agree": 6, "disagree": 0}, "on_each_pair's_order": {"agree": 14, "disagree": 0, "too_close_to_tell": 1}, "mean_difference": 1.98, "mean_absolute_difference_as_percent_of_the_mean_size": 4.3, "mean_absolute_difference_in_changes_between_members_as_percent_of_their_mean_size": 6.8}}}, {"quantity": "the saddle point's enthalpy over the separate reactants at 298 K, in kJ/mol", "methods_and_checks": ["Single points, in Gaussian bases, on PBE0-D3(BJ) structures, with shared vibrational and spin–orbit terms. CCSD(T) is in a triple-zeta basis, with MP2's correction to quadruple zeta. A member may never have been made. The check that follows covers only the members that are marked as within it. A check on 9 measured activation energies (of β-hydride elimination from alkyls of B, Al and Ga, and of the decay of SiH4, Si2H6 and GeH4) missed its marks, as only 5 gave a saddle in PBE0. With ωB97M-V added for such saddles, 9 of the same cases give one, and ωB97M-V is off by a mean of 10 kJ/mol (6.3%), and most on Si2H6, whose saddle lies under its products. Its changes between like molecules are 83% off, and too few are clear for a verdict. Any complex of the two reactants isn't calculated here. Where a Lewis acid meets a base such as NH3 or H2O, the barrier from their complex can be higher by 100 kJ/mol or more."], "members": [{"member": "LiCp (X = Cp)", "note": "In enthalpy the saddle lies below the separate products, so parting those takes more than this barrier.", "ωB97M-V": 41.7, "PBE0-D3(BJ)": 35.2, "r²SCAN-D4": 23.2, "ωB97M(2)": 42.5, "CCSD(T)": 38.2}, {"member": "Li(Me-amd) (X = Me-amd, N,N'-dimethylacetamidinato)", "note": "The saddle lies below the separate reactants, which first bind to each other. In enthalpy the saddle lies below the separate products, so parting those takes more than this barrier.", "ωB97M-V": -65.5, "PBE0-D3(BJ)": -72.7, "r²SCAN-D4": -73.7, "ωB97M(2)": -65.4, "CCSD(T)": -65.9}, {"member": "Li(iPr-amd) (X = iPr-amd, N,N'-diisopropylacetamidinato)", "note": "The saddle lies below the separate reactants, which first bind to each other. In enthalpy the saddle lies below the separate products, so parting those takes more than this barrier.", "ωB97M-V": -63.6, "PBE0-D3(BJ)": -70.1, "r²SCAN-D4": -71.8, "ωB97M(2)": -63.3, "CCSD(T)": -64.0}, {"member": "Li(dmap) (X = dmap, 1-dimethylamino-2-propoxo)", "note": "The saddle lies below the separate reactants, which first bind to each other. In enthalpy the saddle lies below the separate products, so parting those takes more than this barrier.", "ωB97M-V": -85.2, "PBE0-D3(BJ)": -91.5, "r²SCAN-D4": -94.4, "ωB97M(2)": -83.9, "CCSD(T)": -84.8}], "agreement": {"margin": 4.0, "all methods": {"on_each_member's_sign": {"agree": 4, "disagree": 0}, "on_each_pair's_order": {"agree": 5, "disagree": 0, "too_close_to_tell": 1}}, "PBE0-D3(BJ) against ωB97M-V": {"on_each_member's_sign": {"agree": 4, "disagree": 0}, "on_each_pair's_order": {"agree": 5, "disagree": 0, "too_close_to_tell": 1}, "mean_difference": -6.62, "mean_absolute_difference_as_percent_of_the_mean_size": 10.4, "mean_absolute_difference_in_changes_between_members_as_percent_of_their_mean_size": 0.7}, "r²SCAN-D4 against ωB97M-V": {"on_each_member's_sign": {"agree": 4, "disagree": 0}, "on_each_pair's_order": {"agree": 5, "disagree": 0, "too_close_to_tell": 1}, "mean_difference": -11.0, "mean_absolute_difference_as_percent_of_the_mean_size": 17.2, "mean_absolute_difference_in_changes_between_members_as_percent_of_their_mean_size": 8.3}, "ωB97M(2) against ωB97M-V": {"on_each_member's_sign": {"agree": 4, "disagree": 0}, "on_each_pair's_order": {"agree": 5, "disagree": 0, "too_close_to_tell": 1}, "mean_difference": 0.625, "mean_absolute_difference_as_percent_of_the_mean_size": 1.0, "mean_absolute_difference_in_changes_between_members_as_percent_of_their_mean_size": 1.1}, "CCSD(T) against ωB97M-V": {"on_each_member's_sign": {"agree": 4, "disagree": 0}, "on_each_pair's_order": {"agree": 5, "disagree": 0, "too_close_to_tell": 1}, "mean_difference": -0.975, "mean_absolute_difference_as_percent_of_the_mean_size": 1.8, "mean_absolute_difference_in_changes_between_members_as_percent_of_their_mean_size": 3.1}}}]}